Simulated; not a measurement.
{"molecule": "BEt", "what": "How ethylboron ionises, takes up an electron and breaks into ions, in the gas", "formula": "C2H5B", "ligands": {"Et": "ethyl"}, "about": "Each species is calculated as one molecule in vacuum, in its lowest form found. Molecules are chosen to fill series, and some have never been made.", "series": ["The ions of MEt, in the gas", "The ions of BX, in the gas", "The ions of BHₙEt, in the gas", "The ions of BMeₙEt, in the gas", "The ions of BEtₙ, in the gas", "The ions of BEtClₙ, in the gas", "Ions by the loss of Et from MEt, in the gas", "Ions by the loss of X from BX, in the gas", "Ions by the loss of Et from BHₙEt, in the gas", "Ions by the loss of Et from BMeₙEt, in the gas", "Ions by the loss of Et from BEtₙ, in the gas", "Ions by the loss of Et from BEtClₙ, in the gas"], "method": {"program": "PySCF 2.15.1, with density fitting. Our own code converges most of its orbitals, by direct minimisation, moves the atoms, and does some of its sums in a faster order.", "structures": "Relaxed in ωB97X-D3(BJ) and def2-TZVP (def2-SVP on C and H past 12 atoms), with core potentials beyond Kr, and with diffuse s and p functions for an anion. Differences of its forces gave the harmonic vibrations. Hirshfeld's charges and spins rest on spherical, spin-restricted Hartree–Fock atoms in their ground configurations, with fractional fillings.", "search": "A neutral's shapes, conformers and spins were searched with the learned potential OrbMol-v2, and then with DFT. Each ion was relaxed in its likely spins, first in def2-SVP, from the neutral's structure, from forms that the potential proposed and, with up to 8 atoms, from stretched and bent ones. It's the lowest form that any start reached, even if its bonds changed. Other isomers weren't searched for, and may lie lower. For BEt⁺, a low form with other bonds that the search had passed over was then tried in ωB97M-V. Whatever its spin, such a further form is given only if, with the shared terms, it's over 0.05 eV below the first in ωB97M-V, and below it in another functional too.", "energies": "Differences of single points on those structures, with all electrons and scalar relativity (X2C), in x2c-TZVPPall with diffuse s, p and d functions (on H, x2c-TZVPall with a diffuse s). Each electronic state is the lowest found in ωB97X-D3(BJ), and the other methods start from it. Open shells are unrestricted, and so is a singlet where that was found to lower it. The main method is ωB97M-V, whose VV10 term is added after convergence, and B2GP-PLYP is a double hybrid. Each species has the spin that is lowest in ωB97M-V, unless all three other functionals put another lower. PBE0, and r²SCAN more so, tend to spread a hole or an extra electron too widely, which makes such ions too stable. An anion counts only if it holds its electron, in ωB97M-V and at its own structure, since the energy of one that doesn't depends on the basis.", "CCSD(T)": "On BHandHLYP's determinant of the same state, in x2c-QZVPPall with diffuse s to f functions (on H, x2c-TZVPPall with diffuse s and p). The empty orbitals are cut to the natural ones with fillings over about 10⁻⁴, and MP2 adds the rest. The valence is correlated, with the outer core of groups 1 to 12 and the filled d shell of groups 13 and 14. It isn't extrapolated to a complete basis.", "shared_terms": "Every method's value includes the same spin–orbit shift, from two-component X2C with Boettger's screening, in a split-valence basis, with 30% exact and 70% non-collinear Slater exchange, whose spin part is scaled where a transition metal's spin would otherwise change. In tests that scaling itself lowered a state by up to 0.14 eV (2% of an ionisation energy), and which states had it isn't recorded. The shift can also miss much of a degenerate level's lowering, which matters most in small radicals of heavy metals. Adiabatic values and thresholds are for 0 K, with the same unscaled zero-point energies. Vertical ones have none. An affinity is positive where the anion lies below the neutral.", "neutrals_whose_search_was_refined_in_PBE0-D3(BJ)_in_dft": ["BEt", "C2H5"]}, "checks_against_measurements": ["On 58 measured vertical ionisation energies of main-group molecules (all closed-shell, and mostly halides, hydrides and organics), ωB97M-V is off by a mean of 0.14 eV (1.3%), which passes the limit of 3% that was set beforehand, as do its trends. Its mean signed error is -0.7%, and its largest is 0.64 eV. Its differences between related molecules are 8% off, and 123 of the 123 that are clearly not zero have the right sign. The other methods' mean errors are PBE0-D3(BJ) 2.6% on 58, r²SCAN-D4 3.9% on 58, B2GP-PLYP-D3(BJ) 1.5% on 58, CCSD(T) 0.8% on 57.", "On 34 measured adiabatic ionisation energies of main-group molecules (mostly small hydrides, halides and alkyls, and none of Ga, In, Sn or Zn), ωB97M-V is off by a mean of 0.16 eV (1.6%), which passes the limit of 3% that was set beforehand, as do its trends. It had no case like this one, so this counts as unchecked.", "On 16 measured thresholds of dissociative ionisation (of halomethanes, three hydrides and three carbonyls), ωB97M-V is off by a mean of 0.25 eV (2.1%), which passes the limit of 3% that was set beforehand, as do its trends. It had no case like this one, so this counts as unchecked.", "Vertical affinities and the other thresholds have no check of their own."], "check_of_the_search": "120 of these molecules, of up to 25 atoms, were drawn at random and calculated again from other starts, with twice the search. Of 63 main-group ones, 59 kept their ionisation energies and adiabatic affinity within 0.05 eV (about 0.5% of an ionisation energy), and in 1 a value changed by over 0.2 eV or only one search found the ion. Of 57 with a transition metal, 54 kept their ionisation energies and adiabatic affinity within 0.05 eV (about 0.5% of an ionisation energy), and in none a value changed by over 0.2 eV or only one search found the ion.", "check_in_a_second_code": "Psi4 1.11 repeated ωB97M-V's single points for 56 small molecules drawn at random, from its own first guess and with no search for the electronic state. Of 99 adiabatic ionisation energies and affinities, 88 agree within 0.02 eV (about 0.2% of an ionisation energy, or 1% of an affinity), and 9 differ by over 0.1 eV. In 8 of those Psi4's total energies are the higher, as they would be if it stopped in a higher state. The median difference is 0.3 meV. ", "ionisation": {"vertical_ionisation_energy": {"eV": {"ωB97M-V": 8.62, "PBE0-D3(BJ)": 8.35, "r²SCAN-D4": 8.18, "B2GP-PLYP-D3(BJ)": 8.43, "CCSD(T)": 8.67}, "agreement": "They agree on its sign, and span 0.49 eV (6% of ωB97M-V's).", "of_which_eV": {"spin–orbit": 0.0}}, "adiabatic_ionisation_energy": {"the_ion_is": "rearranged", "of_which_eV": {"zero-point": -0.02, "spin–orbit": 0.0}}, "the_orbital_that_is_emptied_in_ωB97M-V": {"percent_on": {"B 2p": 40, "B 2s": 38, "C 2p": 11, "H 1s": 4, "beyond the free atoms' filled and partly filled shells": 5}, "rms_radius_Å": 1.4, "without_that_electron_it_is_a": "doublet"}, "notes": ["BEt⁺ has 1 new B–C contact at a bonding distance (1.81 Å).", "A spectrum is unlikely to show the adiabatic value, since that form is so unlike the neutral, and a barrier may lie between them.", "In ωB97M-V a doublet form of BEt⁺ with the neutral's bonds lies 0.03 eV higher at 0 K, and gives an ionisation energy of 8.54 eV."]}, "attachment": {"notes": ["At the neutral's structure, BEt⁻ isn't bound in these calculations, so no vertical affinity is given.", "No form of BEt⁻ was found that holds its electron and lies less than 1 eV above BEt, in ωB97X-D3(BJ) and without zero-point energy.", "With its dipole of 2.9 D in ωB97M-V, the neutral may hold an electron very weakly at its own structure, farther out than these bases reach."]}, "breaking": {"a_threshold_is": "The least energy that an electron has to bring, for two parts at rest in their lowest forms. An ion can appear later than that, since no barrier or rate of breaking is calculated, and attachment happens only at the molecule's resonances, which aren't calculated either. A negative threshold means that the step gives out energy. To break a bond into neutrals or an ion pair, an electron usually has to excite the molecule first, which can take several eV more than the energy given. Only the breaks that are listed were calculated, and another, such as one within a ligand or the loss of H2 or HX, may need less.", "breaks": [{"parts": [{"species": "B", "name": "boron atom", "spins": {"B": "doublet", "B⁺": "singlet", "B⁻": "triplet"}, "in_ωB97M-V_eV": {"adiabatic ionisation energy": 8.25, "adiabatic electron affinity": 0.32}}, {"species": "C2H5", "name": "ethyl radical", "spins": {"C2H5": "doublet", "C2H5⁺": "singlet", "C2H5⁻": "singlet"}, "in_ωB97M-V_eV": {"adiabatic ionisation energy": 7.99, "adiabatic electron affinity": -0.24}}], "thresholds": [{"bond dissociation energy at 0 K": "BEt → B + C2H5", "eV": {"ωB97M-V": 3.83, "PBE0-D3(BJ)": 3.68, "r²SCAN-D4": 3.49, "B2GP-PLYP-D3(BJ)": 3.64, "CCSD(T)": 3.69}, "agreement": "They agree on its sign, and span 0.34 eV (9% of ωB97M-V's).", "of_which_eV": {"zero-point": -0.15, "spin–orbit": 0.0}}, {"dissociative ionisation": "e⁻ + BEt → B⁺ + C2H5 + 2 e⁻", "eV": {"ωB97M-V": 12.08, "PBE0-D3(BJ)": 12.33, "r²SCAN-D4": 12.25, "B2GP-PLYP-D3(BJ)": 12.1, "CCSD(T)": 11.93}, "of_which_eV": {"zero-point": -0.15, "spin–orbit": 0.0}}, {"dissociative ionisation": "e⁻ + BEt → B + C2H5⁺ + 2 e⁻", "eV": {"ωB97M-V": 11.83, "PBE0-D3(BJ)": 11.85, "r²SCAN-D4": 11.77, "B2GP-PLYP-D3(BJ)": 11.73, "CCSD(T)": 11.78}, "of_which_eV": {"zero-point": -0.11, "spin–orbit": 0.0}}, {"dissociative attachment": "e⁻ + BEt → B⁻ + C2H5", "eV": {"ωB97M-V": 3.51, "PBE0-D3(BJ)": 3.22, "r²SCAN-D4": 2.91, "B2GP-PLYP-D3(BJ)": 3.41, "CCSD(T)": 3.44}, "agreement": "They agree on its sign, and span 0.60 eV (17% of ωB97M-V's).", "of_which_eV": {"zero-point": -0.15, "spin–orbit": 0.0}}, {"dissociative attachment": "e⁻ + BEt → B + C2H5⁻", "eV": {"ωB97M-V": 4.08, "PBE0-D3(BJ)": 4.07, "r²SCAN-D4": 3.93, "B2GP-PLYP-D3(BJ)": 3.98, "CCSD(T)": 3.92}, "agreement": "They agree on its sign, and span 0.16 eV (4% of ωB97M-V's).", "of_which_eV": {"zero-point": -0.18, "spin–orbit": 0.0}}, {"ion pair": "e⁻ + BEt → B⁻ + C2H5⁺ + e⁻", "eV": {"ωB97M-V": 11.5, "PBE0-D3(BJ)": 11.38, "r²SCAN-D4": 11.2, "B2GP-PLYP-D3(BJ)": 11.5, "CCSD(T)": 11.53}, "agreement": "They agree on its sign, and span 0.33 eV (3% of ωB97M-V's).", "of_which_eV": {"zero-point": -0.11, "spin–orbit": 0.0}}]}], "notes": ["In ωB97M-V the lowest dissociative ionisation here is e⁻ + BEt → B + C2H5⁺ + 2 e⁻, at 11.83 eV. It's the lowest in the other methods too.", "In ωB97M-V the lowest dissociative attachment here is e⁻ + BEt → B⁻ + C2H5, at 3.51 eV. It's the lowest in the other methods too."]}, "structures": [{"species": "BEt", "spin": "singlet", "in_ωB97X-D3(BJ)": {"parts": [{"part": "B", "count": 1, "Hirshfeld_charge_e": 0.0}, {"part": "Et", "count": 1, "distances_Å": {"B–C": 1.54}, "Hirshfeld_charge_e": 0.0}], "zero_point_energy_eV": 1.768, "harmonic_wavenumbers_cm⁻¹": "165 239 534 882 898 938 1024 1234 1312 1408 1423 1508 1513 3014 3061 3073 3145 3149", "atoms_Å": "B 0.000 0.000 0.000; C 2.023 -1.049 1.200; C 1.521 0.047 0.241; H 1.550 -0.961 2.180; H 3.103 -0.976 1.340; H 1.800 -2.045 0.812; H 2.001 -0.031 -0.747; H 1.751 1.053 0.623"}}, {"species": "BEt⁺", "spin": "doublet", "⟨S²⟩_in_ωB97M-V": 0.75, "starts_relaxed": {"by the learned potential": 10, "by DFT": 3}, "in_ωB97X-D3(BJ)": {"parts": [{"part": "B", "count": 1, "Hirshfeld_charge_e": 0.45, "Hirshfeld_spin": 0.79}, {"part": "Et", "count": 1, "distances_Å": {"B–C": 1.472}, "Hirshfeld_charge_e": 0.55, "Hirshfeld_spin": 0.21}], "zero_point_energy_eV": 1.748, "harmonic_wavenumbers_cm⁻¹": "335 481 663 721 794 944 1066 1143 1264 1358 1390 1429 1517 2398 3128 3135 3199 3232", "atoms_Å": "B 0.000 0.000 0.000; C 1.356 -0.104 1.193; C 0.981 1.075 0.217; H 1.211 0.126 2.247; H 2.295 -0.600 0.955; H 0.582 -0.985 1.039; H 1.715 1.265 -0.567; H 0.646 1.986 0.713"}}], "run_times": ["ωB97X-D3(BJ) relaxations of a neutral species, with its vibrations, and its single points in four functionals and with spin–orbit coupling, and its ions at that structure, its Hartree–Fock orbitals and its dipole in small fields, in PySCF, 3 runs (1 to 8 atoms): 18 to 167 s each on 4 vCPUs (AMD EPYC).", "CCSD(T) in a quadruple-zeta basis, in PySCF, 8 runs (1 to 8 atoms): 6 to 61 s each on 4 vCPUs (AMD EPYC, Intel Xeon).", "search over the ions' shapes, conformers and spins, with the learned potential OrbMol-v2, 2 runs (7 to 8 atoms): 19 to 40 s each on 4 vCPUs (AMD EPYC, Intel Xeon).", "ωB97X-D3(BJ) relaxations of a cation, with its vibrations, and its single points in four functionals and with spin–orbit coupling, in PySCF, 4 runs (1 to 8 atoms): 7 to 195 s each on 4 vCPUs (AMD EPYC).", "ωB97X-D3(BJ) relaxations of an anion, in PySCF (8 atoms): 58 s on 4 vCPUs (AMD EPYC).", "ωB97X-D3(BJ) relaxations of an anion, with its vibrations, and its single points in four functionals and with spin–orbit coupling, in PySCF, 2 runs (1 to 7 atoms): 12 to 101 s each on 4 vCPUs (AMD EPYC, Intel Xeon)."]}